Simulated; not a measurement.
{"formula": "C4H12BrN", "space_group": "P4/nmm", "property": "refractive index and optical absorption", "method": {"name": "r²SCAN+rVV10 by independent particles, moved to HSE06's gap, without excitons, local fields, phonons or spin–orbit coupling", "program": "dft", "known_error": "In our tests on three crystals of molecules or rare-gas atoms the refractive index was 6 to 9% too high, partly because their relaxed cells are denser than the measured ones."}, "notes": ["The onsets rest on HSE06's gap, which is too narrow in such crystals, and leave out excitons, which lower a real edge and so take back much of that error, or reverse it. In our two tests, that gap lay 0.3 and 0.4 eV above the measured edge of absorption.", "The remaining notes are on the crystal's structure and ground state.", "In a crystal of molecules, the gap in r²SCAN+rVV10 was typically 35 to 45% narrower than by G₀W₀ in our tests."], "caution": "Some of these results are doubtful; see the notes after them.", "values": {"refractive_index_at_long_wavelengths": 1.65, "electronic_permittivity": 2.72, "refractive_index_at_589_nm": 1.67, "birefringence_at_long_wavelengths": 0.001, "birefringence_at_589_nm": 0.002, "abbe_number": 46, "onset_of_direct_absorption_at_1_per_μm_eV": 6.2, "onset_above_band_gap_eV": 0.07, "onset_of_direct_absorption_at_10_per_μm_eV": 6.32, "direct_absorption_at_589_nm_per_μm": 0, "efficiency_of_an_ideal_solar_cell_0.5_μm_thick_by_direct_absorption_percent": 0.0}, "structure": {"origin_choice": 2, "cell": {"a": 7.547, "c": 5.385}, "sites": [["C", "8i", 0.25, 0.5892, 0.1614], ["H", "8i", 0.25, 0.0274, 0.0423], ["H", "16k", 0.0929, 0.6313, 0.7238], ["N", "2a", 0.75, 0.25, 0], ["Br", "2c", 0.25, 0.25, 0.6215]], "relaxed_in": "r²SCAN+rVV10", "starting_structure": "a measured one from the Crystallography Open Database"}, "ground_state": {"method": "r²SCAN+rVV10", "program": "dft", "energy_above_hull_meV_per_atom": 104, "magnetic_order": "none"}, "notes_on_the_results": {"notes": ["Every transition is moved up by 0.78 eV, which makes the least direct gap 6.16 eV, as in HSE06. The band gap in HSE06 is 6.13 eV, and without phonons nothing is absorbed between the two.", "The transition across r²SCAN+rVV10's least direct gap, at Γ, is weak: its Kane energy 2|p|²/m is 0.46 eV, as a mean over polarisations (0.00 across c and 1.4 along c). That is summed over the 3 transitions within about 0.03 eV of the lowest. The first transition at that point whose mean Kane energy is 1 eV or more lies 0.05 eV higher.", "The polarisations' onsets lie close together: their spread, from where one reaches 1 per μm to where all do, is 0.02 eV.", "Up to 13 eV, the mean ε₂, smoothed by 0.1 eV, has 5 peaks, of which the lowest in energy and the most prominent are 2.9 at 7.2 eV, 2.8 at 7.7 eV, 2.4 at 8.4 eV and 2.3 at 9.7 eV.", "Spin–orbit coupling, which is left out, narrows the least direct gap by 0.14 eV, and may move the onsets by as much."]}, "run_times": {"this_property": ["HSE06 single point (36 atoms, 16 k-points): 18 s on 16 vCPUs (Intel Xeon).", "r²SCAN+rVV10 single point with independent-particle optics (36 atoms, 54 k-points, 120 bands, k·p interpolation between the k-points): 35 s on 4 vCPUs (Intel Xeon).", "r²SCAN+rVV10 single point with independent-particle optics (36 atoms, 54 k-points, 1 k-point for the optics, 56 empty bands): 21 s on 4 vCPUs (Intel Xeon).", "Together these used 8.5 vCPU-minutes."]}}